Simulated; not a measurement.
{"formula": "CeMnON", "space_group": "Pmc2_1", "property": "orbital make-up of the electronic states", "method": {"name": "r²SCAN, with Löwdin's projections of the states", "program": "our DFT code", "known_error": "In our tests on 61 crystals, our DFT code and VASP agreed within 0.05 eV on a centre and 1 point on a share nine times in ten, but another choice of orbitals often changes a share by 10 to 60% of itself, and typically moves a centre by 0.1 eV, or by 0.3 for an early metal's d and 0.7 for a metal's p."}, "notes": ["Our DFT code projects the states on free atoms' orbitals, made orthogonal by Löwdin's method, and our own script averages over energy, so counts and shares are approximate.", "A shell's centre is the mean energy of the middle 80% of its filled states, over all its element's atoms, and its marks are the means around their 10% and 90% points. Its count includes its share of the bonds, so a formally empty shell has one too.", "What a shell has below the lowest energy that is counted, as in the 2s bands of N, O and F, is left out, so its count can be short.", "Energies are from the valence-band top, and states are counted down to −12 eV. A shell may have gaps between its marks, so its centre is a mean and needn't be a level. Weight in a distant band can pull a mark far out, and the centre too.", "The shares of the highest filled and the lowest empty state are means over any states that are degenerate with them. Those within 0.3 eV can differ, since a flatter band nearby can outweigh that state.", "The rest of the states lies in shells that aren't named, such as most elements' outer s, or in no orbital, as between the atoms. Most metals' empty p shells aren't projected on, so their neighbours' counts and shares take in part of that weight.", "The d shell of Ce is wide enough to take in part of the neighbours' states, so its weight in the filled states can be too high.", "These states are calculated without spin–orbit coupling, which would split Ce 4f.", "The remaining notes are on the crystal's structure and ground state.", "r²SCAN leaves the 4f electron of trivalent Ce at the Fermi level, which can make an insulator a metal. A partly filled 4f shell has several states in r²SCAN, and a calculation can end in one that is up to 0.1 eV per atom above the lowest.", "Beside the open 4f shell of trivalent Ce, Eu or Yb, the gap in r²SCAN usually opens at the 4f levels, and was 4 to 8 times too narrow in our tests on five oxides.", "r²SCAN can choose the wrong magnetic order, or give one to a crystal that really has none."], "structure": {"cell": {"a": 3.551, "b": 5.604, "c": 5.84}, "sites": [["Ce", "2a", 0, 0.2154, 0], ["Mn", "2b", 0.5, 0.2422, 0.4706], ["O", "2a", 0, 0.3908, 0.3864], ["N", "2b", 0.5, 0.0338, 0.7459]], "relaxed_in": "r²SCAN", "starting_structure": "a calculated one from the Open Quantum Materials Database"}, "values": {"filled_shells": {"Ce 5d": {"electrons_per_atom": 1.5, "centre_eV": -4.16, "lower_mark_eV": -6.4, "upper_mark_eV": -1.4}, "Ce 4f": {"electrons_per_atom": 1.2, "centre_eV": -0.57, "lower_mark_eV": -3.8, "upper_mark_eV": 0.0}, "Mn 3d": {"electrons_per_atom": 5.3, "centre_eV": -3.22, "lower_mark_eV": -5.8, "upper_mark_eV": -1.4}, "O 2p": {"electrons_per_atom": 4.9, "centre_eV": -5.52, "lower_mark_eV": -6.6, "upper_mark_eV": -3.1}, "N 2p": {"electrons_per_atom": 4.2, "centre_eV": -3.8, "lower_mark_eV": -5.5, "upper_mark_eV": -1.6}}, "shares_within_0.3_eV_of_the_valence_band_top_percent": {"Ce 4f": 85, "Ce 5d": 6, "Mn 3d": 4, "N 2p": 1, "O 2p": 1, "the rest": 4}, "shares_within_0.3_eV_of_the_conduction_band_bottom_percent": {"Ce 4f": 58, "Ce 5d": 21, "Mn 3d": 5, "N 2p": 3, "O 2p": 1, "the rest": 11}, "shares_of_the_highest_filled_state_percent": {"Ce 4f": 89, "Ce 5d": 3, "Mn 3d": 3, "N 2p": 2, "O 2p": 1, "the rest": 2}, "shares_of_the_lowest_empty_state_percent": {"Ce 4f": 76, "Ce 5d": 15, "Mn 3d": 2, "N 2p": 1, "the rest": 5}}, "ground_state": {"method": "r²SCAN", "program": "our DFT code", "energy_above_hull_meV_per_atom": 243, "magnetic_order": "antiferromagnetic"}, "run_times": {"this_property": ["Our DFT code, r²SCAN single point with density of states (16 atoms, 6×6×6 k-mesh, 900-point k-mesh for the density of states, spin-polarised): 14 min on 16 vCPUs (Intel Xeon)."]}}